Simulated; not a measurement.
{"formula": "CoAgSn4", "space_group": "C2/c", "property": "electric field gradients and quadrupole couplings", "method": {"name": "r²SCAN", "program": "dft", "known_error": "In our tests on 74 crystals, none a known magnet or with a U, 83 quadrupole couplings lay typically 10% from the measured ones, but small ones can be far off, and in four salts with nearly degenerate d orbitals Fe's Mössbauer splittings were mostly 1.6 to 3 times too large."}, "notes": ["The gradients are for atoms at rest. Vzz is the tensor's principal value of largest size. A coupling is the size of eQVzz/h, for the isotope's tabulated quadrupole moment Q (Stone, IAEA, INDC(NDS)-0833, 2021). A site's number counts its element's sites in the structure's order.", "Spin–orbit coupling is left out, which can move the gradients at and beside Sn. In our tests it moved some heavy elements' by next to nothing, and Bi's in Bi₂Se₃ by over half.", "The gradients are those of the magnetic state, whose order, uneven filling of the orbitals or slight distortion can give a site a gradient or an asymmetry that the structure's symmetry forbids. Where it makes a site's atoms differ, the largest is given. An NQR line leaves out the hyperfine field of that order, which would split it.", "The remaining notes are on the crystal's structure and ground state.", "r²SCAN puts the magnetic metals Cr, Fe and Co too low in energy beside many of their compounds, so one that has been made can seem unstable, most of all where that element is among its competing phases. r²SCAN puts grey tin, the reference for Sn, about 0.1 eV per atom too far below white tin, the metal (against the real difference in Mehl et al., arXiv:2010.07168). So a metal's formation energy can be about 0.1 eV too high for each Sn atom, as our fit to measured intermetallics also finds, with a wide scatter. That changes its energy above the hull only where elemental Sn is a competing phase.", "r²SCAN can give a metal moments that are too large, or that the real one lacks, and can choose the wrong order."], "caution": "Some of these results are doubtful; see the notes after them.", "values": {"sites": {"Co": {"Vzz_1e21_V_per_m2": 1.58, "asymmetry": 0.79, "Vzz_axis": "at 33° to its shortest bond (to Sn)", "isotope": "59Co", "quadrupole_coupling_size_MHz": 16.1, "highest_NQR_line_MHz": 3.21}, "Ag": {"Vzz_1e21_V_per_m2": -2.96, "asymmetry": 0.95}, "Sn1": {"Vzz_1e21_V_per_m2": -16.5, "asymmetry": 0.28}, "Sn2": {"Vzz_1e21_V_per_m2": -15.1, "asymmetry": 0.62}}}, "structure": {"cell": {"a": 8.674, "b": 14.948, "c": 5.485, "beta": 128.13}, "sites": [["Co", "4e", 0, -0.0105, 0.25], ["Ag", "4e", 0, 0.3019, 0.25], ["Sn", "8f", 0.1335, 0.1447, 0.6188], ["Sn", "8f", 0.1912, 0.4409, 0.6961]], "relaxed_in": "r²SCAN", "starting_structure": "a calculated one from the Alexandria database"}, "ground_state": {"method": "r²SCAN", "program": "dft", "energy_above_hull_meV_per_atom": 149, "magnetic_order": "ferromagnetic", "kind_of_order_is_decided_in_this_method": false}, "notes_on_the_results": {"notes": ["At Co, a coarser mesh of k-points changes the gradient by 5%.", "By Löwdin's projections, Co's d orbitals hold 8.04 electrons, and dxy + dx²−y² − (dxz + dyz)/2 − dz² is +0.02, with z along the axis of Vzz. These counts move charge from anions to cations, so they compare only between sites with like neighbours, and to about 0.03 electron. A positive imbalance makes Vzz more positive, but uneven p orbitals, which aren't counted, often outweigh it.", "At Ag, Sn1 and Sn2, a coarser mesh of k-points may change the gradient by up to a quarter, or by 0.04 × 10²¹ V/m² where it is small.", "Where the asymmetry is near 1, Vzz's sign and axis say little.", "The remaining notes are on the crystal's structure and ground state.", "The crystal's relaxation moved far from the starting structure.", "The magnetic order is undecided, since the lowest states are too close to rank with confidence."]}, "run_times": {"this_property": ["r²SCAN single point with electric field gradients, 2 runs (12 atoms, spin-polarised): 52 s (320 k-points) and 1.8 min (720 k-points) on 16 vCPUs (AMD EPYC).", "r²SCAN single point (12 atoms, 320 k-points, spin-polarised): 1.7 min on 16 vCPUs (Intel Xeon).", "Together these used 71 vCPU-minutes."]}}